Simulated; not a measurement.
{"material": "amorphous Sb₁₀Te₈₃Se₇", "family": "selector and phase-change alloys", "design": {"base": "Te", "second": "Se", "second_percent": 7, "third": "Sb", "third_percent": 10, "fourth": null, "fourth_percent": 0}, "nominal_atomic_percent": {"Sb": 10.0, "Se": 7.0, "Te": 83.0}, "method": "One cell of this glass. A learned potential (a NEP) made a melt of about 100 atoms at 1400 K. The DFT code then cooled it on r²SCAN+rVV10's own forces, from 1200 to 300 K at 14 K/ps under 0.3 GPa, at Γ, with large-core PAW datasets, a cutoff of 300 eV, a smearing of 0.15 eV, steps of 10 fs and a loose convergence of the electrons. It then relaxed the atoms and the volume at 0 K, with its usual datasets. One cell's values scatter about the glass's. The load was chosen to bring six trial glasses near their measured densities when a learned potential cooled them. So fast a quench leaves more disorder than a real glass has, and the composition may really crystallise or unmix. The DFT code calculated the cells in r²SCAN+rVV10 at Γ, without spin. A cell counts as relaxed if no force is over 0.15 eV/Å. A learned potential proposes how the ions follow a strain or a field, and directions in which it slides are pinned. That can leave one cell's modulus a fifth too high. The moduli are Voigt's averages, an upper bound. Neighbours are counted within 0.4 Å of the sum of their covalent radii but not across four-membered rings, and their means are over the atoms. The mean bond length averages each kind of bond's median. The formation energy is from the elements' crystals, in the same build and at the same cutoff but on their own k-meshes, with no correction. The electrons' responses are plain r²SCAN's. ε∞ and the Born charges are by perturbation theory, on a shifted 2×2×2 mesh. The spectrum is the DFT code's, of independent electrons on a 2×2×2 mesh, with the empty bands raised by HSE06's shift. Tauc's line is fitted where α is 100,000 to 400,000 per cm. The index is at 1550 nm, from that spectrum alone. The index leaves out the defects' absorption, below the Tauc gap or under 0.25 eV in r²SCAN. A nearly gapless cell's index can be a fifth from the others'. The gap between a cell's HSE06 levels is left out where its gap at Γ in r²SCAN+rVV10 is under 0.25 eV, as such a cell may have a lower state with spin.", "check_against_measurements": "None of these values has been checked against measurements.", "atoms_in_the_cell": {"Sb": 10, "Se": 7, "Te": 83}, "density_g_per_cm3": 5.689, "youngs_modulus_gpa": null, "mean_coordination": 2.24, "mean_bond_length_angstrom": 2.816, "formation_energy_ev_per_atom": 0.082, "refractive_index": 4.89, "tauc_gap_ev": 0.642, "bulk_modulus_gpa": null, "shear_modulus_gpa": null, "hse06_gap_between_levels_at_gamma_ev": null, "failures": ["It gave no response to a field. Its gap in r²SCAN is under 0.25 eV, at Γ or on a 2×2×2 mesh, which is too narrow for a response to a field."], "structure_relaxed_by_dft": {"cubic_cell_side_angstrom": 15.337, "positions_angstrom": {"Sb": [[3.355, 4.337, 3.182], [12.462, 12.722, 0.559], [13.513, 4.606, 10.352], [8.731, 12.074, 1.6], [7.443, 6.924, 5.063], [5.007, 9.918, 0.76], [4.887, 9.832, 9.176], [15.144, 0.926, 11.461], [4.43, 6.567, 14.586], [0.766, 0.729, 0.128]], "Se": [[14.459, 2.977, 13.199], [11.049, 10.996, 2.045], [4.633, 9.17, 6.664], [1.426, 14.222, 1.837], [9.817, 5.879, 4.91], [10.69, 3.847, 11.962], [8.098, 1.572, 11.187]], "Te": [[3.636, 2.38, 6.373], [2.734, 9.401, 14.153], [11.566, 7.83, 4.885], [12.201, 0.133, 11.09], [7.587, 5.182, 1.597], [11.713, 7.947, 11.556], [8.182, 13.37, 4.12], [9.029, 14.85, 9.563], [9.968, 3.926, 0.852], [2.591, 13.954, 7.149], [9.182, 6.553, 12.667], [11.223, 14.485, 4.981], [1.997, 5.222, 14.046], [2.163, 10.481, 9.647], [14.415, 14.383, 13.927], [13.342, 12.006, 11.344], [1.403, 0.811, 5.875], [13.72, 1.396, 2.215], [10.362, 14.749, 0.911], [10.624, 10.774, 9.661], [12.113, 4.432, 7.873], [6.393, 0.789, 1.321], [3.396, 10.818, 2.948], [5.552, 1.272, 11.319], [0.24, 11.094, 3.471], [4.835, 11.219, 12.564], [5.829, 5.708, 11.148], [6.927, 12.695, 11.277], [9.953, 1.471, 4.158], [12.793, 6.983, 2.188], [4.232, 13.736, 4.872], [15.166, 2.656, 9.114], [6.613, 14.703, 14.249], [13.342, 13.535, 8.389], [7.926, 10.371, 14.112], [2.594, 12.616, 11.583], [13.564, 7.288, 7.026], [11.957, 4.42, 2.705], [7.532, 9.532, 2.566], [0.888, 11.529, 14.321], [5.157, 3.383, 9.534], [13.059, 10.915, 4.864], [3.011, 14.91, 13.843], [14.643, 10.249, 0.922], [8.508, 8.093, 0.286], [2.513, 1.727, 12.204], [14.282, 9.424, 10.928], [4.728, 12.645, 1.273], [10.325, 12.752, 7.732], [13.161, 6.078, 14.736], [9.234, 0.129, 13.704], [1.358, 8.015, 4.298], [11.957, 2.22, 13.269], [4.346, 2.444, 0.602], [8.417, 9.196, 8.751], [7.478, 8.525, 11.85], [6.416, 6.44, 7.673], [12.159, 8.875, 14.159], [8.94, 2.383, 6.642], [7.114, 4.082, 4.107], [2.176, 4.769, 9.678], [8.364, 4.908, 8.954], [0.978, 4.303, 1.592], [0.559, 14.09, 9.582], [8.857, 9.631, 5.985], [13.479, 0.173, 6.366], [10.948, 1.552, 8.962], [3.47, 7.157, 10.625], [15.104, 3.163, 3.969], [14.527, 14.18, 3.092], [1.889, 9.586, 6.553], [7.29, 0.222, 7.334], [11.284, 11.618, 13.386], [0.026, 6.703, 9.522], [2.153, 5.597, 5.449], [6.663, 11.338, 5.325], [5.471, 0.955, 4.82], [5.896, 12.604, 8.722], [4.502, 6.688, 2.05], [10.499, 6.692, 8.548], [0.131, 7.294, 13.797], [5.414, 3.984, 13.829], [14.152, 10.071, 7.318]]}}, "notes_on_the_results": {"why_null": "Values of hse06_gap_between_levels_at_gamma_ev that aren't known to be sound are left out. Values of youngs_modulus_gpa, bulk_modulus_gpa and shear_modulus_gpa that aren't known to be sound are left out."}, "run_times": ["melt and quench on a learned NEP in LAMMPS, and an anneal on PET-MAD-S 1.6, of which only 4 hot melts are used here, 6 runs (100 atoms): 753 to 1,094 s each on 4 vCPUs (AMD EPYC).", "r²SCAN+rVV10 dynamics in the DFT code, for one of a quench's four stages, 16 runs (100 atoms): 175 to 256 s each on one H100.", "r²SCAN+rVV10 relaxation, 4 runs (100 atoms): 135 to 487 s each on 8 vCPUs (Intel Xeon).", "r²SCAN optical spectrum and HSE06 levels in the DFT code, 4 runs (100 atoms): 190 to 348 s each on 16 vCPUs (AMD EPYC, Intel Xeon).", "r²SCAN+rVV10 elastic constants in the DFT code, with the ions' moves proposed by the learned potential PET-MAD-S 1.6, 4 runs (100 atoms): 250 to 598 s each on 16 vCPUs (AMD EPYC, Intel Xeon).", "r²SCAN response to a field in the DFT code, 2 runs (100 atoms): 40 to 43 s each on one H100.", "r²SCAN+rVV10 force constants in the DFT code, along moves proposed by the learned potential PET-MAD-S 1.6, 2 runs (100 atoms): 138 to 175 s each on 16 vCPUs (AMD EPYC)."]}